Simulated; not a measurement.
{"material": "amorphous SiO₂/largely crystalline HfO₂ with an oxide layer of 50% Gd and 50% P", "family": "dipole layers between amorphous silica and largely crystalline hafnia", "design": {"dopant": "P", "codopant": "Gd", "share": 50}, "added_cations_1e14_per_cm2": {"Gd": 3.63, "P": 3.63}, "method": "Learned potentials made this structure. NEP89 quenched the two films, and PET-MAD relaxed them, and then, with every mass set to 25 u, melted the middle of the stack at 5000 K, held it at 3200 K for 4.5 ps, cooled it to 1400 K in 9 ps and then to 100 K, and relaxed it. r²SCAN in VASP at 420 eV (PAW, Γ point, dipole correction) then relaxed it for up to 12 steps, towards 0.12 eV/Å. Atoms tagged 0 stayed where the potentials put them, and those tagged 2 moved as one body. A threshold shift is the vacuum step of a blank, which is the same stack with a layer of HfO₂, less this stack's. The learned potential is poor for open 4f shells, so it melted Y in place of Gd, and only the DFT relaxation tells the two apart. There Gd is trivalent, with its 4f electrons held in the core, so their levels are left out of the gap. In trials with P alone, no chain of bonds joined the silica to the hafnia in 3 of 16 cells. The shift of such a cell is that of two separate faces with the oxide between them, and not of a bonded gate stack. Our DFT code has no PAW file of Eu, Gd or Yb with 4f in the core, so VASP calculated these cells. The undoped ones are our DFT code's.", "check_against_measurements": "This method missed its check: for six elements, differences between mean shifts were 0.32 V off, where 0.25 was allowed and predicting no change gives 0.44. That supports a large change's direction, and not its size. The other quantities are unchecked. Measured with Gd alone, in other stacks: about −0.35 V from a cap of unknown dose, though +0.11 V without the gate's silicon overlayer (Caraveo-Frescas et al., Applied Physics Letters, 2012). No measured shift was compared for P.", "limits": "There is no silicon channel, gate metal or fixed charge, and the layer was put at the interface by hand. The potentials have no explicit long-range electrostatics. PET-MAD's energies favour large dipoles more than r²SCAN's do, so it probably exaggerates differences between layers. The slab's free faces can set its gap. The melt's height is fixed by an assumed volume for each oxide, which the added thickness mostly repeats.", "note": "This is one small glass. Its step scatters from glass to glass by 0.6 to 1.2 V, depending on the layer, so only the mean of many is a prediction. A state's shares are of its weight inside VASP's PAW spheres, and another division would give other shares.", "zero_of_the_shifts": "The blank only adds HfO₂ to HfO₂, which should shift nothing, yet its vacuum step lies 0.26 ± 0.05 V from that of the stack with no layer, for an unknown cause. So the zero of these shifts is unsure by about that much, and those from the blank were mostly more negative than the measured ones.", "threshold_shift_of_all_cells_V": {"mean": -0.364, "standard_error": 0.089, "cells": 127, "mean_from_the_stack_with_no_layer": -0.092}, "r2SCAN": {"vacuum_step_hafnia_less_silica_eV": -2.072, "slab_gap_eV": 3.598, "highest_filled_state_shares": {"O": 0.96, "Si": 0.0, "Hf": 0.03, "P": 0.0, "Gd": 0.01}, "lowest_empty_state_shares": {"O": 0.14, "Si": 0.0, "Hf": 0.86, "P": 0.0, "Gd": 0.0}, "threshold_shift_V": 0.796, "largest_force_left_eV_per_angstrom": 0.229, "dopants": {"Gd": {"effective_coordination_number": 5.52, "oxygen_bond_angstrom": 2.326, "share_of_its_oxygens_on_Si": 0.33, "share_of_its_oxygens_on_Hf": 0.38}, "P": {"effective_coordination_number": 3.9, "oxygen_bond_angstrom": 1.537, "share_of_its_oxygens_on_Si": 0.13, "share_of_its_oxygens_on_Hf": 0.4}}, "Si_O_Si_bridges": 43, "oxygens_on_one_Si": 10, "O_O_bonds": 0}, "structure_from_the_learned_potentials": {"cell_angstrom": [10.5, 10.5, 30.0], "elements": "O O O O O O Si O Si Si Si O O O O O Si Si Si O O O O O O Si Si Si O O O Si O O O O Si O O O O Si O O O O Si Si O O Si Si O O Si O O O O O Si Si Si Si O O O Si O O O Si O O Hf O O Hf Hf Hf O O O Hf O O O O Hf O O O Hf O O Hf O O O O Hf O Hf O O Hf O O O O O O Hf Hf Hf O Hf Hf O O O Hf Hf O Hf O O O Hf O Hf O O O O O O O O Hf Hf O O Hf O O P O O P O O Gd O O O O O P O Gd Gd O O O O Gd P", "tags": "010001100100101110101101100111011110100001101111011100001100000110101010222211121121122122122121222111221222211122111111122211121211212121222211111111111111111111111111", "positions_angstrom": [[2.609, 7.785, 8.338], [5.978, 6.089, 11.828], [5.663, 5.964, 8.555], [4.306, 8.141, 6.389], [8.296, 1.01, 6.226], [6.188, 2.598, 12.06], [9.327, 1.242, 12.374], [8.242, 5.737, 7.55], [5.286, 4.387, 8.488], [9.673, 4.308, 11.638], [10.488, 8.053, 6.503], [6.395, 3.799, 7.479], [2.195, 4.204, 18.501], [2.153, 3.563, 5.769], [5.165, 3.754, 9.974], [1.128, 9.669, 9.664], [1.751, 5.666, 11.102], [8.825, 5.439, 6.063], [1.266, 8.105, 9.196], [3.838, 4.085, 7.826], [4.755, 1.192, 10.218], [1.926, 4.509, 9.978], [0.274, 1.742, 6.059], [6.783, 10.003, 10.328], [10.44, 7.652, 20.433], [6.728, 1.001, 6.556], [0.624, 3.317, 6.304], [9.0, 9.858, 17.218], [7.742, 6.809, 9.849], [9.962, 0.785, 10.964], [6.477, 1.127, 8.184], [5.716, 0.258, 9.339], [3.594, 9.742, 14.353], [8.032, 0.303, 12.545], [3.614, 2.692, 12.142], [6.797, 8.0, 7.574], [0.855, 3.452, 9.396], [1.538, 8.068, 5.986], [9.853, 0.628, 8.254], [2.889, 5.972, 6.314], [6.051, 10.086, 6.132], [4.541, 6.066, 12.682], [1.272, 1.893, 9.569], [4.785, 4.361, 5.41], [4.411, 7.461, 13.424], [0.547, 5.072, 12.098], [4.904, 8.934, 13.941], [0.305, 0.577, 9.591], [9.567, 6.902, 5.765], [9.922, 3.806, 10.127], [7.06, 9.663, 11.899], [7.45, 6.662, 11.421], [9.976, 4.324, 5.734], [4.895, 9.647, 8.454], [7.15, 6.618, 8.367], [6.222, 2.207, 5.572], [9.372, 5.93, 16.647], [1.222, 7.075, 10.457], [7.487, 4.775, 5.3], [0.604, 3.731, 7.858], [3.409, 4.463, 6.292], [5.507, 8.925, 7.136], [6.265, 3.812, 5.858], [4.873, 2.57, 11.124], [5.918, 8.744, 15.179], [0.049, 7.833, 8.155], [9.148, 2.929, 12.42], [2.859, 7.511, 6.754], [8.41, 5.353, 11.915], [9.984, 9.557, 6.154], [0.468, 9.185, 14.631], [9.77, 0.587, 6.647], [8.898, 3.662, 22.686], [1.906, 8.912, 22.692], [7.149, 10.326, 23.171], [3.649, 1.266, 24.7], [5.199, 1.827, 19.697], [10.125, 6.934, 18.355], [1.822, 3.649, 20.573], [5.4, 2.413, 24.274], [1.888, 9.93, 18.929], [3.818, 7.515, 16.796], [3.654, 8.958, 24.651], [0.52, 0.937, 19.387], [5.462, 7.488, 18.871], [1.902, 6.191, 22.883], [7.152, 6.517, 24.695], [7.029, 7.612, 20.954], [7.15, 5.076, 23.17], [1.901, 3.663, 22.688], [5.506, 9.93, 19.099], [5.404, 3.66, 22.687], [3.65, 10.325, 23.174], [5.506, 4.883, 19.015], [8.9, 8.91, 22.689], [5.542, 3.61, 20.498], [0.152, 6.517, 24.697], [5.399, 0.939, 22.885], [7.151, 1.268, 24.696], [7.396, 9.727, 17.345], [7.055, 6.28, 19.344], [7.638, 5.614, 14.814], [8.9, 2.414, 24.271], [3.652, 3.708, 24.645], [3.506, 7.431, 20.517], [1.903, 7.662, 24.275], [1.901, 0.94, 22.884], [0.15, 1.268, 24.698], [3.652, 6.515, 24.696], [7.13, 4.906, 21.061], [0.116, 10.139, 20.988], [1.601, 7.133, 18.684], [0.151, 10.327, 23.174], [3.651, 5.076, 23.169], [8.769, 8.828, 20.632], [5.609, 3.101, 15.466], [3.719, 0.576, 18.983], [7.018, 0.856, 19.094], [2.324, 1.778, 20.085], [10.418, 2.522, 20.397], [3.653, 4.455, 20.969], [5.402, 7.663, 24.271], [1.901, 2.413, 24.273], [0.15, 8.958, 24.649], [5.182, 8.588, 20.623], [3.654, 10.007, 20.966], [7.344, 10.31, 20.919], [8.901, 0.937, 22.883], [1.783, 8.512, 20.424], [5.399, 8.911, 22.686], [5.488, 8.705, 17.106], [10.124, 8.693, 17.295], [5.402, 6.188, 22.881], [0.281, 4.894, 21.089], [7.148, 8.959, 24.646], [6.979, 6.533, 17.118], [7.151, 3.71, 24.647], [4.038, 10.126, 17.171], [0.148, 3.71, 24.644], [0.15, 5.078, 23.17], [8.901, 7.663, 24.274], [8.902, 6.19, 22.883], [9.161, 0.252, 18.67], [8.984, 3.913, 20.575], [7.924, 2.595, 14.988], [7.715, 8.141, 12.03], [2.151, 3.023, 17.406], [7.522, 4.166, 16.879], [1.417, 0.749, 15.556], [6.979, 2.844, 16.14], [6.89, 1.855, 17.28], [8.394, 7.852, 18.927], [3.678, 2.973, 14.286], [7.555, 2.584, 20.026], [3.172, 5.888, 11.811], [9.436, 0.27, 15.908], [0.866, 2.241, 17.758], [8.921, 5.33, 19.161], [7.909, 5.638, 16.29], [2.276, 3.616, 16.008], [3.607, 6.206, 18.507], [6.972, 3.95, 13.438], [5.671, 9.664, 12.695], [3.37, 2.127, 17.644], [10.3, 0.979, 13.654], [4.733, 4.791, 13.648], [2.405, 9.172, 15.997], [0.181, 0.134, 14.923]]}, "structure_after_r2SCAN": {"cell_angstrom": [10.5, 10.5, 30.0], "elements": "O O O O O O Si O Si Si Si O O O O O Si Si Si O O O O O O Si Si Si O O O Si O O O O Si O O O O Si O O O O Si Si O O Si Si O O Si O O O O O Si Si Si Si O O O Si O O O Si O O Hf O O Hf Hf Hf O O O Hf O O O O Hf O O O Hf O O Hf O O O O Hf O Hf O O Hf O O O O O O Hf Hf Hf O Hf Hf O O O Hf Hf O Hf O O O Hf O Hf O O O O O O O O Hf Hf O O Hf O O P O O P O O Gd O O O O O P O Gd Gd O O O O Gd P", "tags": "010001100100101110101101100111011110100001101111011100001100000110101010222211121121122122122121222111221222211122111111122211121211212121222211111111111111111111111111", "positions_angstrom": [[2.609, 7.785, 8.338], [6.073, 6.17, 11.853], [5.663, 5.964, 8.555], [4.306, 8.141, 6.389], [8.296, 1.01, 6.226], [5.875, 2.54, 12.289], [9.327, 1.368, 12.267], [8.242, 5.737, 7.55], [5.286, 4.387, 8.488], [9.738, 4.408, 11.587], [10.488, 8.053, 6.503], [6.395, 3.799, 7.479], [2.444, 4.487, 18.181], [2.153, 3.563, 5.769], [5.224, 3.734, 9.983], [1.146, 9.699, 9.636], [1.807, 5.713, 11.075], [8.825, 5.439, 6.063], [1.268, 8.129, 9.19], [3.838, 4.085, 7.826], [4.756, 1.18, 10.215], [1.989, 4.561, 9.942], [0.274, 1.742, 6.059], [6.899, 10.079, 10.24], [10.795, 8.005, 20.092], [6.728, 1.001, 6.556], [0.624, 3.317, 6.304], [9.339, 10.111, 16.945], [7.748, 6.891, 9.823], [9.915, 0.831, 10.876], [6.477, 1.127, 8.184], [5.727, 0.261, 9.326], [3.755, 9.938, 14.249], [8.049, 0.418, 12.526], [3.397, 2.757, 11.965], [6.797, 8.0, 7.574], [0.914, 3.491, 9.386], [1.538, 8.068, 5.986], [9.853, 0.628, 8.254], [2.889, 5.972, 6.314], [6.051, 10.086, 6.132], [4.576, 6.154, 12.644], [1.302, 1.922, 9.568], [4.785, 4.361, 5.41], [4.451, 7.552, 13.39], [0.63, 5.1, 12.093], [4.987, 9.053, 13.766], [0.327, 0.608, 9.562], [9.567, 6.902, 5.765], [9.989, 3.904, 10.086], [7.137, 9.756, 11.814], [7.529, 6.776, 11.401], [9.976, 4.324, 5.734], [4.895, 9.647, 8.454], [7.15, 6.618, 8.367], [6.222, 2.207, 5.572], [9.717, 6.252, 16.335], [1.219, 7.107, 10.452], [7.487, 4.775, 5.3], [0.604, 3.731, 7.858], [3.409, 4.463, 6.292], [5.507, 8.925, 7.136], [6.265, 3.812, 5.858], [4.755, 2.567, 11.098], [6.153, 8.937, 14.881], [0.049, 7.833, 8.155], [9.085, 3.033, 12.264], [2.859, 7.511, 6.754], [8.506, 5.481, 11.827], [9.984, 9.557, 6.154], [0.775, 9.532, 14.446], [9.77, 0.587, 6.647], [9.248, 4.004, 22.322], [2.255, 9.255, 22.329], [7.498, 10.669, 22.807], [3.998, 1.609, 24.336], [5.514, 2.187, 19.369], [10.484, 7.218, 18.044], [2.149, 3.958, 20.234], [5.75, 2.756, 23.91], [2.217, 10.273, 18.546], [4.151, 7.847, 16.541], [4.003, 9.3, 24.287], [0.837, 1.255, 19.055], [5.825, 7.825, 18.552], [2.251, 6.533, 22.519], [7.501, 6.86, 24.331], [7.395, 7.976, 20.594], [7.5, 5.418, 22.806], [2.25, 4.005, 22.325], [5.873, 10.29, 18.793], [5.753, 4.002, 22.323], [3.999, 10.668, 22.811], [5.889, 5.201, 18.687], [9.25, 9.253, 22.325], [5.892, 3.96, 20.166], [0.501, 6.859, 24.334], [5.748, 1.281, 22.522], [7.5, 1.61, 24.332], [7.748, 9.932, 16.938], [7.411, 6.62, 19.004], [7.933, 5.809, 14.552], [9.249, 2.756, 23.907], [4.001, 4.051, 24.281], [3.855, 7.797, 20.172], [2.252, 8.004, 23.911], [2.25, 1.283, 22.521], [0.499, 1.611, 24.334], [4.002, 6.858, 24.332], [7.481, 5.264, 20.718], [0.498, 10.475, 20.656], [1.953, 7.504, 18.328], [0.5, 10.67, 22.81], [4.0, 5.418, 22.806], [9.134, 9.184, 20.256], [5.907, 3.388, 15.395], [4.06, 0.928, 18.661], [7.34, 1.213, 18.875], [2.621, 2.087, 19.747], [10.731, 2.856, 20.019], [3.983, 4.791, 20.596], [5.751, 8.005, 23.907], [2.25, 2.756, 23.909], [0.499, 9.301, 24.285], [5.551, 8.934, 20.274], [3.986, 10.345, 20.603], [7.67, 10.634, 20.638], [9.25, 1.28, 22.519], [2.138, 8.864, 20.068], [5.748, 9.253, 22.323], [5.825, 9.038, 16.796], [10.522, 8.988, 17.015], [5.751, 6.53, 22.517], [0.623, 5.216, 20.739], [7.498, 9.302, 24.282], [7.324, 6.762, 16.834], [7.5, 4.053, 24.284], [4.383, 10.446, 16.9], [0.497, 4.052, 24.281], [0.5, 5.42, 22.807], [9.251, 8.005, 23.91], [9.251, 6.532, 22.52], [9.449, 0.421, 18.474], [9.324, 4.25, 20.24], [8.167, 2.799, 14.736], [7.818, 8.253, 11.992], [2.398, 3.322, 17.069], [7.978, 4.403, 16.633], [1.794, 1.181, 15.116], [7.316, 3.108, 15.935], [7.315, 2.114, 17.077], [8.766, 8.157, 18.583], [3.839, 2.818, 14.09], [7.855, 2.921, 19.789], [3.249, 6.0, 11.718], [9.883, 0.656, 15.784], [1.136, 2.506, 17.428], [9.271, 5.656, 18.845], [8.264, 5.88, 16.005], [2.492, 3.915, 15.691], [3.962, 6.481, 18.198], [6.967, 4.121, 13.267], [5.667, 9.706, 12.443], [3.625, 2.43, 17.3], [10.445, 1.222, 13.433], [4.737, 4.843, 13.556], [2.584, 9.384, 15.978], [0.518, 0.489, 14.672]]}, "run_times": ["melt and quench of 2 cells with the learned potential PET-MAD, 64 runs (168 atoms): 2,026 to 5,715 s each on 4 vCPUs (AMD EPYC, Intel Xeon).", "r²SCAN relaxation in VASP, 127 runs (168 atoms): 1,042 to 12,945 s each on 16 vCPUs (AMD EPYC, Intel Xeon).", "HSE06 single point in VASP, 4 runs (168 atoms): 2,112 to 3,821 s each on 16 vCPUs (AMD EPYC)."]}